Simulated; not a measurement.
{"formula": "CsI", "space_group": "Pm-3m", "property": "sound speeds, the Debye temperature, and rough estimates of the thermal conductivity", "method": {"name": "Christoffel's equation for sound, starting from the crystal as relaxed in vdW-DF2", "program": "VASP 6.6.1", "run_in": "vdW-DF2", "by_quantity": ["Debye temperature, longitudinal speed of sound, transverse speed of sound: vdW-DF2, from the elastic constants"], "in_general": "The elastic constants, from strained cells in the ground state's own method, give the speeds and the Debye temperature. Cahill's model gives the conductivity of a glass, and Slack's formula a rough one for the crystal, with no scattering calculated and the anharmonicity guessed from Poisson's ratio. In our test on 51 measured crystals, with r²SCAN's elastic constants, Slack's was typically off by a factor of 2.6, either way. The ground state's own program gives the stresses. Our own scripts fit the elastic constants to them, and apply the published formulas."}, "values": {"longitudinal_sound_speed_of_a_polycrystal_in_km/s": 2.28, "shear_sound_speed_of_a_polycrystal_in_km/s": 1.29, "Debye_mean_of_the_sound_speeds_in_km/s": 1.43, "highest_sound_speed_in_any_direction_in_km/s": 2.39, "lowest_sound_speed_in_any_direction_in_km/s": 1.2, "acoustic_impedance_of_a_polycrystal_in_MRayl": 9.5, "Debye_temperature_from_the_elastic_constants_in_K": 114, "least_lattice_thermal_conductivity_at_300_K_by_Cahill's_model_in_W/(m_K)": 0.19, "lattice_thermal_conductivity_at_300_K_by_Slack's_formula_in_W/(m_K)": 1.9}, "structure": {"cell": {"a": 4.692}, "sites": [["Cs", "1a", 0, 0, 0], ["I", "1b", 0.5, 0.5, 0.5]], "relaxed_in": "vdW-DF2", "starting_structure": "a measured one from the Crystallography Open Database"}, "notes_on_the_results": {"notes": ["Sound, from the elastic constants by VASP's vdW-DF2: in a polycrystal 2.28 km/s lengthwise and 1.29 in shear, from a bulk modulus of 12.5 GPa, a shear modulus of 6.9 GPa and a density of 4.18 g/cm³. Its acoustic impedance is 9.5 MRayl.", "The three waves' speeds in km/s are 2.39, 1.20 and 1.20 along a. Over all directions they range from 1.20 to 2.39.", "Debye temperature: 114 K, from a mean speed of 1.43 km/s, which is over the single crystal's directions and weights the slowest waves most.", "Cahill's model gives 0.19 W/(m K) at 300 K for the conductivity that its lattice would have as a glass, which is roughly the least that it could have.", "Slack's formula gives 1.9 W/(m K) at 300 K, for 2 atoms in the primitive cell and a Grüneisen parameter of 1.58, which is only guessed from Poisson's ratio, 0.27. No scattering of phonons was calculated."]}, "run_times": {"this_calculation": ["The learned potential PET-OMat, finite-difference Hessian to precondition DFT's relaxation, 2 runs (2 atoms): 1 s each on 4 vCPUs.", "VASP, vdW-DF2 relaxation in a fixed cell for the elastic constants, 2 runs (2 atoms, 256 k-points, 1 step): 19 to 46 s each on 16 vCPUs (AMD EPYC).", "Together these used 17 vCPU-minutes."]}}